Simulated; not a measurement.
{"formula": "SrCrF5", "space_group": "C2/c", "property": "relaxed structure and formation energy", "method": {"name": "r²SCAN+U (U = 1 eV on Cr)", "program": "dft", "known_error": "On oxides and halides with a U in our tests, it missed measured formation enthalpies by 0.03 eV per atom and volumes by 1% on average. Its competing phases and elements may have used any of our builds. Put on one zero, their energies agreed within 0.13 meV per atom in nine of ten, but about one magnetic run in fifty ended in another state."}, "notes": ["The hull is built from a list of measured and predicted phases of these elements, in the same method. Most of those were relaxed by a learned potential and then loosely by DFT, which in a few left the potential's cell as it was.", "The energies of the metals with a U, and of O₂, F₂ and Cl₂, each have a shift that is fitted to measured formation enthalpies.", "In our tests on fluorides of Cr and Co, the method favoured the metal's higher valence by about 0.2 eV per metal atom, which bears on the energy above the hull.", "A label such as F1 counts that element's sites, in the structure's order.", "The formation energy is relative to fcc Sr (ferromagnetic in r²SCAN, unlike the real metal; the moments lower that metal by about 8 meV per Sr atom), Cr's fitted energy and F₂'s fitted energy.", "In our tests on five chlorides and bromides, the gap in r²SCAN with a U was up to 1.5 eV too narrow. We have tested no fluoride, whose gap may be several eV too narrow.", "r²SCAN+U can choose the wrong magnetic order, or give one to a crystal that really has none."], "caution": "Some of these results are doubtful; see the notes after them.", "values": {"formation_energy_eV_per_atom": -3.553, "energy_above_hull_meV_per_atom": 25, "band_gap_eV": 3.27, "gap_is_direct": true, "least_direct_gap_eV": 3.27, "density_g_per_cm3": 3.55, "volume_Å3_per_atom": 15.68, "magnetic_order": "antiferromagnetic", "kind_of_order_is_decided_in_this_method": true, "net_moment_μB_per_formula_unit": 0.0, "dimensions_of_bonding": 3, "is_polar": false, "nearest_neighbours_Å": {"Cr–F": 1.87, "Sr–F": 2.37}, "neighbours": {"Sr": "7 F at 2.37 to 2.62 Å [distorted SrF₇ pentagonal bipyramid]", "Cr": "6 F (2 at 1.87, 2 at 1.92 and 2 at 1.98 Å) [CrF₆ octahedron, angles 86 to 94°]", "F1": "2 Cr at 1.98 Å (155° apart) and 1 Sr at 2.62 Å", "F2": "1 Cr at 1.92 Å and 2 Sr at 2.44 and 2.48 Å", "F3": "1 Cr at 1.87 Å and 1 Sr at 2.37 Å"}, "shortest_distances_of_other_pairs_Å": {"Sr–Cr": 3.6, "Cr–Cr": 3.86, "Sr–Sr": 3.91}, "lowest_mixture_of_other_formulas": [{"formula": "Sr5Cr3F19", "space_group": "P1", "share_of_atoms": 0.771, "formation_energy_eV_per_atom": -3.725, "structure_is_from": "the Materials Project"}, {"formula": "CrF3", "space_group": "R-3c", "share_of_atoms": 0.229, "formation_energy_eV_per_atom": -3.044, "structure_is_from": "the Materials Project"}], "energy_above_that_mixture_meV_per_atom": 16}, "structure": {"cell": {"a": 9.302, "b": 6.72, "c": 7.722, "beta": 114.58}, "sites": [["Sr", "4e", 0, 0.453, 0.25], ["Cr", "4a", 0, 0, 0], ["F", "4e", 0, 0.0628, 0.25], ["F", "8f", 0.0115, 0.282, -0.0281], ["F", "8f", 0.2209, 0.0191, 0.6128]], "relaxed_in": "r²SCAN+U (U = 1 eV on Cr)", "before_relaxation": {"source": "a calculated one from the Open Quantum Materials Database", "space_group": "C2/c", "cell": {"a": 8.555, "b": 6.068, "c": 7.658, "beta": 114.21}, "sites": [["Sr", "4e", 0, 0.4763, 0.25], ["Cr", "4a", 0, 0, 0], ["F", "4e", 0, 0.0588, 0.25], ["F", "8f", 0.0989, 0.2862, 0.0188], ["F", "8f", 0.2083, 0.146, 0.6243]]}}, "notes_on_the_results": {"notes": ["DFT reaches this structure both by itself and after a learned potential has taken the relaxation's first steps. No distortion of lower symmetry was looked for, except any that an order of spins or orbitals brings, so the crystal may be unstable against one.", "The crystal's relaxation moved far from the starting structure.", "Through its 7 F, Sr shares edges with 2 Sr and 2 Cr, and corners with 4 Cr. Through its 6 F, Cr shares edges with 2 Sr, and corners with 4 Sr and 2 Cr (Cr–F–Cr 155°).", "The crystal lies 25 meV per atom above another structure of this formula, one built by analogy with a form of BaCrF₅, in space group P2_12_12_1. That structure has a formation energy of −3.578 eV per atom and 13.3 Å³ per atom, and is listed with 28 atoms in its primitive cell. On its own mesh of k-points, that structure's gap is 4.0 eV in r²SCAN+U (a full calculation may find another magnetic order, and a gap that differs by about 1 eV).", "The relaxed crystal is itself among the listed phases, one built by analogy with a form of CaCrF₅.", "In rougher runs, whose k-points may differ, another magnetic order lies only 2.7 meV per Cr above the one that is given, and has a gap in r²SCAN+U that is about 0.4 eV narrower.", "Occupations of the d shells' natural orbitals, out of 1 for each spin, with U = 1 eV on Cr: Cr, majority 0.98, 0.97 × 2, 0.26, 0.21 and minority 0.21, 0.17, 0.10, 0.09, 0.07.", "The band gap is direct, at the zone-boundary point k = (1, 0, 0). Here k is in the reciprocal axes of the conventional cell."]}, "run_times": {"relaxation_and_ground_state": ["The learned potential PET-OMat, first guess at the structure, which DFT may not use (14 atoms): 9 s on 4 vCPUs (AMD EPYC).", "r²SCAN+U single point, 8 runs (14 atoms): from 9 s (48 k-points, light settings) to 24 s (63 k-points, spin-polarised) on 4 vCPUs (Intel Xeon), summing to 2.1 min.", "r²SCAN+U single point, 15 runs (spin-polarised): from 5 s (14 atoms, 144 k-points, light settings) to 35 s (14 atoms, 196 k-points) on 16 vCPUs, summing to 3.4 min.", "r²SCAN+U relaxation, 3 runs (14 atoms, spin-polarised): from 6 s (32 k-points, 2 steps) to 17 s (48 k-points, 5 steps) on 16 vCPUs, summing to 37 s.", "r²SCAN+U single point with band energies, 3 runs (14 atoms, 196 k-points, spin-polarised): from 12 s (bands at 15 k-points) to 26 s (bands at 180 k-points) on 16 vCPUs (AMD EPYC), summing to 56 s.", "Together these used 89 vCPU-minutes."]}}